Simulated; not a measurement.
{"step": "H2O* → OH* + H*", "face": "Ir(111)", "about": "Part of a network of reactions for the thermal atomic layer deposition of Ir on itself. The slab was cut from the crystal at rev-vdW-DF2's lattice (a = 3.859 Å), and is 11.1 Å thick, with its lowest 67% of atoms held. In rev-vdW-DF2's tests of this slab with Cl, CO and an adatom, a finer k-mesh than the energies' moved an energy of adsorption by up to 0.02 eV (1.0%), a wider cell (where the site was the same) by 0.05 eV (2.3%), and more held layers by 0.06 eV (2.9%), where the percentages are of those energies' mean size.", "method": "Plane-wave PAW DFT in our DFT code. rev-vdW-DF2 made the structures and vibrations, from starts that learned potentials proposed, and r²SCAN+rVV10, optB88-vdW and RPBE are single points on those structures. optB88-vdW is close kin to rev-vdW-DF2, so their agreement shows little, and RPBE has no dispersion, so it binds large fragments too weakly. A star marks what is adsorbed. Each fragment is alone in its cell on a clean face, where a film that grows is crowded and rough. Energies are electronic, with no zero-point energy unless they say so. The slab is Ir96, with its lowest 64 atoms held, in a cell of 1.03 nm² by 27.5 Å, with a dipole correction. Its k-mesh is 2×2 shifted for structures and 3×3 shifted for energies, which are extrapolated from a Gaussian smearing of 0.2 eV. Each energy had a search for lower electronic states. rev-vdW-DF2's also tested for a magnet, and the other methods have spin only where it found one. Wavenumbers are with the slab held still, so by the reduced mass the stretch of a bond to one of its atoms is too low, by up to about half where that atom is much the lighter. Reactants and products are each at their lowest found, and apart, from runs that aren't among those timed here. Free molecules and solids were relaxed in rev-vdW-DF2 too, in cells and meshes of their own, and each method has one cutoff for them and the slab. Atoms count as bonded within 1.22 times the sum of their covalent radii plus 0.1 Å, and hollows of different stacking aren't told apart.", "search": "The learned potential PET-MAD began 18 scans and 40 guesses with the bonds half made, and refined the lowest, which it also tried at 24 other places. Another learned potential climbed from 32 copies of the lowest tops. DFT tried 1 of the lowest paths, and a lower one may exist. Moves between sites and conformers are taken to be faster than the step. One calculator jumped between all these structures, which is the likely cause of any warning on its trajectory's energy.", "known_errors": ["Against 15 barriers of small molecules on Ru, Rh, Ir and NiAl, derived from measurements (three are those of functionals that match molecular beams, one of them RPBE), the mean absolute error was 0.41 eV (46% of the mean size) in rev-vdW-DF2, 0.50 (55%) in r²SCAN+rVV10, 0.35 (39%) in optB88-vdW and 0.16 (18%) in RPBE. On average rev-vdW-DF2 put the 7 from the gas 0.56 eV (77%) too low, the 5 splittings on the surface 0.29 eV (31%) too low and the 3 recombinations 0.28 eV (22%) too high. In rev-vdW-DF2, 29 differences between them of over 0.2 eV (0.87 on average) were 58% off, and 86% had the right sign. So rev-vdW-DF2 missed our pass mark (0.2 eV and 25%, with differences under 50% off and 85% right in sign). RPBE met it. Trends between faces are barely tested. No measured case had a halogen, a precursor or a large ligand, or was on Mo or a silicide.", "A random 162 steps were searched again on PET-MAD alone, about three times as hard and from another seed. In rev-vdW-DF2 its top was over 0.1 eV lower (about 14% of a typical barrier) in 24, and that much higher in 11. Only 10 of the lower ones were converged saddles that lead to the products, and those were at most 0.5 eV lower.", "As a test of the program alone, VASP made r²SCAN+rVV10 single points on the same structures for 1099 steps of smaller fragments without spin. Its barriers differed from our DFT code's by a mean 0.004 eV (0.6% of their mean size), and by at most 0.03."], "outcome": "The top is a saddle that was converged on DFT's forces, with a negative curvature along its mode. DFT relaxations from its two sides gave the structures before and after it. Those could stop at 0.05 eV/Å, so either may be a shelf and no true minimum.", "top_above_the_reactants_eV": {"rev-vdW-DF2": 0.79, "r²SCAN+rVV10": 0.86, "optB88-vdW": 0.81, "RPBE": 0.87, "range": "0.08 eV, 10% of their mean size (0.07 eV without RPBE)"}, "top_above_the_free_molecule_eV": {"rev-vdW-DF2": 0.26, "r²SCAN+rVV10": 0.16, "optB88-vdW": 0.28, "RPBE": 0.79, "range": "0.63 eV, 169% of their mean size (0.12 eV without RPBE)", "signs": "agree"}, "reaction_energy_eV": {"rev-vdW-DF2": 0.23, "r²SCAN+rVV10": 0.18, "optB88-vdW": 0.23, "RPBE": 0.38, "range": "0.20 eV, 78% of their mean size (0.05 eV without RPBE)", "signs": "agree"}, "rates": {"about": "By transition-state theory, at kT/h over the highest in free energy of the top and the two sides, with no tunnelling, diffusion or count of equivalent paths. Where two fragments meet, a constant is per site, and is to be multiplied by both coverages. The adsorbate's atoms vibrate harmonically on a rigid slab, with imaginary modes and those under 50 cm⁻¹ raised to that, which understates the entropy of what is loosely bound.", "°C": [200, 300, 400], "forward": {"rev-vdW-DF2_zero_point_change_to_the_top_eV": -0.18, "rev-vdW-DF2_prefactor_over_the_top_at_300_°C_per_s": "5.7e+11", "log10_rate_constant_per_s": {"rev-vdW-DF2": [5.2, 6.3, 7.1], "r²SCAN+rVV10": [4.5, 5.7, 6.6], "optB88-vdW": [5.0, 6.2, 7.1], "RPBE": [4.4, 5.7, 6.6], "range": [0.8, 0.6, 0.5], "range_without_RPBE": [0.7, 0.6, 0.5]}}, "backward": {"rev-vdW-DF2_zero_point_change_to_the_top_eV": -0.07, "rev-vdW-DF2_prefactor_over_the_top_at_300_°C_per_s": "8.4e+12", "log10_rate_constant_per_s": {"rev-vdW-DF2": [7.7, 8.6, 9.3], "r²SCAN+rVV10": [6.4, 7.5, 8.4], "optB88-vdW": [7.5, 8.5, 9.2], "RPBE": [8.4, 9.3, 9.8], "range": [2.0, 1.8, 1.4], "range_without_RPBE": [1.3, 1.1, 0.9]}}, "from_the_gas": {"about": "Of an ideal gas that is trapped at every collision, and then either leaves or takes this step, on 15 sites a nm².", "collisions_per_site_and_s_at_10_Pa": [19000.0, 17000.0, 16000.0], "log10_chance_per_collision": {"rev-vdW-DF2": [-4.8, -4.5, -4.2], "r²SCAN+rVV10": [-3.8, -3.6, -3.4], "optB88-vdW": [-5.1, -4.7, -4.3], "RPBE": [-10.4, -9.1, -8.1], "range": [6.6, 5.5, 4.7], "range_without_RPBE": [1.3, 1.1, 0.9]}}}, "in_rev-vdW-DF2": {"apart": {"H2O*": "O to 1 Ir", "H*": "H to 1 Ir", "OH*": "O to 2 Ir"}, "along_the_path": {"before": {"eV_against_the_top_on_the_structures_mesh": -0.81, "parting_O1–H3_Å": 0.98, "bonded": "O to 1 Ir"}, "top": {"eV_against_the_top_on_the_structures_mesh": 0.0, "parting_O1–H3_Å": 1.48, "bonded": "O to 1 Ir; H to 1 Ir"}, "after": {"eV_against_the_top_on_the_structures_mesh": -0.44, "parting_O1–H3_Å": 2.75, "bonded": "O to 1 Ir; H to 1 Ir"}}, "at_the_top": {"bonds_to_the_slab_Å": {"O1–Ir(s)": [2.08], "H3–Ir(s)": [1.74]}, "own_bonds_Å": {"O1–H2": 0.98}, "bader_charge_e": -0.19, "bader_charges_e": {"O1": -0.94, "H2": 0.54, "H3": 0.21}, "work_function_eV": {"clean": 5.75, "with_it": 5.64}, "d_band_centre_of_the_bonded_atoms_when_clean_eV": -2.13, "largest_move_of_a_slab_atom_Å": 0.07, "wavenumbers_cm-1": "926i 129 258 369 446 781 827 1136 3582", "structure_Å": "O1 0.00 0.00 2.09; H2 -0.68 0.59 2.48; H3 -0.72 -1.17 1.55; Ir(s) 0.15 0.45 0.06; Ir(s) -1.24 -1.93 0.07"}}, "notes": ["No barrier was sought between the gas and its adsorbed state."], "run_times": ["a search for a fragment's poses with the learned potential PET-MAD (99 atoms): 118 s on 16 vCPUs (AMD EPYC).", "a search for a step's saddles with the learned potential PET-MAD (99 atoms): 721 s on 16 vCPUs (AMD EPYC).", "rev-vdW-DF2 search for a saddle and its ends in our DFT code, with the learned potential PET-MAD choosing the steps (99 atoms): 744 s on 16 vCPUs (AMD EPYC).", "rev-vdW-DF2 relaxation of a slab in our DFT code (96 atoms): 58 s on 16 vCPUs (AMD EPYC).", "rev-vdW-DF2 single point on a slab in our DFT code, with a search for lower electronic states, 3 runs (96 to 99 atoms): 30 to 519 s each on 16 vCPUs (AMD EPYC).", "r²SCAN+rVV10 single point on a slab in our DFT code, with a search for lower electronic states, 2 runs (96 to 99 atoms): 198 to 206 s each on 16 vCPUs (AMD EPYC).", "optB88-vdW single point on a slab in our DFT code, with a search for lower electronic states, 2 runs (96 to 99 atoms): 52 to 58 s each on 16 vCPUs (AMD EPYC).", "RPBE single point on a slab in our DFT code, with a search for lower electronic states, 2 runs (96 to 99 atoms): 39 to 52 s each on 16 vCPUs (AMD EPYC).", "searches for saddles and their ends with a learned potential, and not DFT (99 atoms): 28 s on one shared H100.", "rev-vdW-DF2 force constants of an adsorbate by finite differences in our DFT code (99 atoms): 360 s on 16 vCPUs (AMD EPYC)."]}